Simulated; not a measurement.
{"title": "On HfF₄(100) with one added HfF₄ unit, one Hf atom takes 4 hfac in exchange for the surface's halide", "sort": "ligand exchange", "process": "A model of a step in thermal atomic layer etching. Materials and reagents are varied systematically, so this pair needn't be a known or workable etch.", "surface": "HfF₄(100) with one added HfF₄ unit. The reacting atom is the added Hf. As prepared it has 6 F as neighbours, of which 2 F are terminal. But the starting surface here is a rebuilt form that a search found, 0.09 eV below the prepared one in r²SCAN+rVV10, in which the Hf atom has 6 F as neighbours.", "notation": "Each energy is that of its equation's right side less the left, so it's negative where energy is released. What isn't in square brackets is a gas. hfac is hexafluoroacetylacetonate.", "series": [{"series": "On fluorides and fluorinated surfaces, a metal atom takes 4 hfac in exchange for the surface's halide", "what_changes": "the surface", "here": "HfF₄(100) with one added HfF₄ unit"}, {"series": "On surfaces of HfF₄, a metal atom takes 4 hfac in exchange for the surface's halide", "what_changes": "the face or the site", "here": "HfF₄(100) with one added HfF₄ unit"}, {"series": "On HfF₄(100) with one added HfF₄ unit, one Hf atom takes 4 of an anionic ligand in exchange for the surface's halide", "what_changes": "the ligand", "here": "hfac"}, {"series": "On HfF₄(100) with one added HfF₄ unit, one Hf atom takes one hfac after another", "what_changes": "their number", "here": 4}, {"series": "On fluorides and fluorinated surfaces, a metal atom takes as many hfac as its valence", "what_changes": "the surface", "here": "HfF₄(100) with one added HfF₄ unit"}], "method": {"slab": "The slab was cut from the crystal, at r²SCAN+rVV10's lattice, as a stoichiometric and nonpolar one whose ending the learned potential PET-MAD chose. Both its sides were relaxed in r²SCAN+rVV10 before its lowest atoms were held. One formula unit was then put on top, in the lowest place that the potential found, as a model of a rough surface. A search with that potential then led to a lower form of its top, which DFT confirmed and relaxed. For this record DFT relaxed all but the 54 held atoms of the slab's 165 (Hf₃₃F₁₃₂), in a periodic cell of 12.51 by 12.51 Å at 104° (1.52 nm²) that is 35 Å high.", "dft": "Plane-wave PAW DFT in our DFT code, with a cutoff of 570 eV (around which the plane waves fade out), the Γ point alone, Gaussian smearing of 0.02 eV and a dipole correction. Each gas is one molecule in a box, at the same cutoff. Structures were converged on r²SCAN+rVV10's own forces, to 0.03 eV/Å unless a doubt says otherwise, by our optimiser, in which a learned potential only chooses the next point. Each energy is then a single point with a search for lower electronic states, magnetic ones included. The values in HSE06-D3(BJ), rev-vdW-DF2, RPBE and ωB97M-V are such single points on r²SCAN+rVV10's structures, and not those methods' own minima or saddles. RPBE has no dispersion term, so can put a state that dispersion binds, as it does a large adsorbed molecule, far too high.", "search": "Each changed surface was searched with the potential PET-MAD-S 1.6, learned from r²SCAN without spin, with D3(BJ) added, in 432 to 480 relaxations from random starts, short hot dynamics, ligands placed anew and hops of anions. Only forms in which every ligand is whole and bonded to the reacting atom, and no other metal atom has moved by over 1.6 Å, were counted. Those counts include a deeper search, from new starts and with more moves of anions, for the surface with 3 hfac on its Hf atom and 3 F fewer, the surface with 4 hfac on its Hf atom and 4 F fewer and the surface without its Hf atom and 4 F. For the surface with 3 hfac on its Hf atom and 3 F fewer, DFT also relaxed a form that was found from another start, or on the matching slab of Zr. For the surface with 4 hfac on its Hf atom and 4 F fewer, DFT also relaxed a form that was found from another start, or on the matching slab of Zr. The vacancy was also searched without the limit on moves, which gained 0.1 eV at most. More starts were then made from these states' forms and their relatives' (with other ligands, or more or fewer, on this slab or a like one), and most were first relaxed and ranked with a second learned potential. Such a start led DFT to the given form of [the starting surface]. This record's counts and times leave out that ranking, and the starts that weren't kept. Molecules' shapes and spins were searched with the learned potential OrbMol-v2. DFT relaxed the lowest one or few of each, and its own lowest is given. A lower form may exist.", "crystal": "The bulk crystal is HfF₄ in the space group C2/c, relaxed in r²SCAN+rVV10, with a 3×3×4 mesh of k-points."}, "known_errors": ["This sort missed our check against the temperatures at which chlorosilanes and TiCl₄ begin to etch fluoride powders, which tests only an order. Over 17 cases, the energy of an atom's whole removal from one flat face in r²SCAN+rVV10 put 28 of 38 like pairs (74%) in the measured order, where the mark was 75% and chance gives 50%. Those cases rest on seven slabs, and no other ligand or sort of surface was tested.", "A search with twice the effort and another seed led DFT to a form of one of the changed surfaces over 0.1 eV lower in 11 of 46 repeated cases (by up to 1.33 eV). Those repeats were made without any deeper search. On halides, slabs with 1.5 to 2.1 times the atoms changed 12 cases' energies by 0.076 eV on average (2.1% of their mean size), and by at most 0.22. VASP, on the same structures and where it found the same total moments, changed 26 cases' energies by 0.035 eV on average (1.3% of their mean size), and by at most 0.18. A finer k-mesh changed 24 cases' energies by 0.007 eV on average (0.2% of their mean size), and by at most 0.08.", "With two or more ligands on the atom, one search alone can miss a far lower form. ", "Molecules and crystals passed our check of the changes between like cases, against measured or tabulated enthalpies, which include the vibrations that these energies lack. r²SCAN+rVV10's mean errors, with their shares of the enthalpies' mean size, were 0.17 eV (5%) for 19 sublimations of halides, 0.10 eV (9%) for 13 gaseous dimers and adducts, 0.31 eV (33%) for 9 gas reactions that each exchange two to four F for Cl (half of it from InF₃ alone) and 0.33 eV (35%) for 4 reactions that form gaseous acetylacetonates. In the first two groups its values mostly lie above the enthalpies. On r²SCAN+rVV10's structures the four shares were 4, 8, 50 and 52% in HSE06-D3(BJ); 11, 10, 39 and 46% in rev-vdW-DF2; 43, 42, 41 and 53% in RPBE; 4, 5, 35 and 24% in ωB97M-V.", "Energies are electronic ones, extrapolated to no smearing, with no zero-point, thermal or entropy terms and no spin–orbit coupling. They hold for this slab and coverage, and the slab's size wasn't varied for this case.", "These are differences between minima. No barrier was calculated, nor any decomposition of the ligands, and each gas is the one written molecule, though some would condense or form larger ones."], "doubts": ["Some of these results are doubtful; see the notes after them."], "values": [{"quantity": "energy to take up the last ligand from its acid", "definition": "[the surface with 3 hfac on its Hf atom and 3 F fewer] + Hhfac → [the surface with 4 hfac on its Hf atom and 4 F fewer] + HF", "eV": {"r²SCAN+rVV10": 0.44, "HSE06-D3(BJ)": 0.71, "rev-vdW-DF2": 0.68, "RPBE": 1.96, "ωB97M-V": 0.42}, "agreement": "The 4 methods with dispersion agree on the sign, and span 0.29 eV, or 66% of r²SCAN+rVV10's value. RPBE, without dispersion, has the same sign as r²SCAN+rVV10."}, {"quantity": "energy for the atom to leave with its ligands", "definition": "[the surface with 4 hfac on its Hf atom and 4 F fewer] → [the surface without its Hf atom and 4 F] + Hf(hfac)₄", "eV": {"r²SCAN+rVV10": 2.42, "HSE06-D3(BJ)": 1.42, "rev-vdW-DF2": 1.18, "RPBE": -2.97, "ωB97M-V": 2.4}, "agreement": "The 4 methods with dispersion agree on the sign, and span 1.24 eV, or 51% of r²SCAN+rVV10's value. RPBE, without dispersion, has the opposite sign to r²SCAN+rVV10."}, {"quantity": "energy for the atom to leave as its plain halide", "definition": "[the starting surface] → [the surface without its Hf atom and 4 F] + HfF₄", "eV": {"r²SCAN+rVV10": 2.21, "HSE06-D3(BJ)": 1.61, "rev-vdW-DF2": 1.27, "RPBE": -0.78, "ωB97M-V": 2.27}, "agreement": "The 4 methods with dispersion agree on the sign, and span 1.00 eV, or 45% of r²SCAN+rVV10's value. RPBE, without dispersion, has the opposite sign to r²SCAN+rVV10."}, {"quantity": "energy of the whole removal from this site", "definition": "[the starting surface] + 4 Hhfac → [the surface without its Hf atom and 4 F] + Hf(hfac)₄ + 4 HF", "eV": {"r²SCAN+rVV10": 1.48, "HSE06-D3(BJ)": 1.08, "rev-vdW-DF2": 0.97, "RPBE": 0.52, "ωB97M-V": 1.29}, "agreement": "The 4 methods with dispersion agree on the sign, and span 0.51 eV, or 34% of r²SCAN+rVV10's value. RPBE, without dispersion, has the same sign as r²SCAN+rVV10."}, {"quantity": "energy of the whole removal from the bulk crystal", "definition": "[one Hf atom's share of the bulk crystal] + 4 Hhfac → Hf(hfac)₄ + 4 HF", "eV": {"r²SCAN+rVV10": 2.0, "HSE06-D3(BJ)": 1.85, "rev-vdW-DF2": 1.68, "RPBE": 1.79, "ωB97M-V": 1.8}, "agreement": "The 4 methods with dispersion agree on the sign, and span 0.32 eV, or 16% of r²SCAN+rVV10's value. RPBE, without dispersion, has the same sign as r²SCAN+rVV10."}], "notes": ["HSE06-D3(BJ), rev-vdW-DF2 and above all RPBE put the prepared surface below the rebuilt one, which shifts their values wherever only one side is rebuilt.", "With 3 hfac, 1 of the surface's own F has gone to a new site, and that state's energy includes this, on which the methods can differ much."], "states": {"about": "All of these are r²SCAN+rVV10's, unless a key names another method. An atom's number is its place in the cell, and a bonded neighbour is any atom within about 1.3 times the sum of the covalent radii. A slab's gap and edges are those of the whole thin slab at its k-points, surface states and underside included, so they aren't the material's own. Where a molecule has no bound empty level, its LUMO is a state of its box. The dipole is the whole cell's, and is positive where its positive end is on top. Numbers differ from state to state. Positions are those of the reacting atom, its ligands and their bonded neighbours, or of the atoms around a vacancy, with the vacuum along +z.", "each": [{"state": "the starting surface", "formula": "Hf₃₃F₁₃₂", "other_starts_relaxed_by_dft_lie_higher_by_eV": [0.09], "bonded_neighbours_Å": {"Hf161": "F165 1.88, F150 1.98, F163 2.03, F162 2.05, F144 2.06, F164 2.07"}, "bonds_that_tie_it_to_the_surface_Å": {"Hf161": [1.98, 2.03, 2.05, 2.06, 2.07]}, "bader_charges_e": {"Hf161": 2.91}, "gap_eV": {"r²SCAN+rVV10": 5.83, "HSE06-D3(BJ)": 7.43}, "band_edges_from_the_vacuum_eV": {"r²SCAN+rVV10": {"highest_filled": -10.15, "lowest_empty": -4.32}, "HSE06-D3(BJ)": {"highest_filled": -11.32, "lowest_empty": -3.89}}, "dipole_e_Å": 0.37, "positions_Å": "F144 2.66 -0.51 17.29; F150 2.11 -2.61 18.68; Hf161 2.89 -0.89 19.29; F162 3.44 1.08 19.09; F163 0.98 -0.21 19.30; F164 4.79 -1.47 18.71; F165 3.14 -1.11 21.14"}, {"state": "the surface with 3 hfac on its Hf atom and 3 F fewer", "formula": "Hf₃₃C₁₅H₃O₆F₁₄₇", "other_starts_relaxed_by_dft_lie_higher_by_eV": [0.47, 0.58, 0.67, 0.67], "bonded_neighbours_Å": {"Hf160": "F149 2.06, F161 2.18, F143 2.23, O191 2.11, O189 2.13, O175 2.13, O177 2.14, O203 2.19"}, "bonds_that_tie_it_to_the_surface_Å": {"Hf160": [2.06, 2.18, 2.23]}, "ligands'_bonds_to_metal_atoms_Å": ["hfac: O163–Hf25 2.02, O175–Hf160 2.13", "hfac: O177–Hf160 2.14, O189–Hf160 2.13", "hfac: O191–Hf160 2.11, O203–Hf160 2.19"], "rise_from_its_starting_place_Å": 0.78, "bader_charges_e": {"Hf160": 2.87, "O163": -1.24, "O175": -1.24, "O177": -1.21, "O189": -1.21, "O191": -1.2, "O203": -1.22, "sum over the ligands": -1.99}, "gap_eV": {"r²SCAN+rVV10": 2.99, "HSE06-D3(BJ)": 3.81}, "dipole_e_Å": 0.94}, {"state": "the surface with 4 hfac on its Hf atom and 4 F fewer", "formula": "Hf₃₃C₂₀H₄O₈F₁₅₂", "other_starts_relaxed_by_dft_lie_higher_by_eV": [0.22, 0.83, 0.97, 1.0], "bonded_neighbours_Å": {"Hf160": "O190 2.13, O216 2.14, O202 2.15, O188 2.15, O174 2.17, O176 2.21, F143 2.17, F161 2.18"}, "bonds_that_tie_it_to_the_surface_Å": {"Hf160": [2.17, 2.18]}, "ligands'_bonds_to_metal_atoms_Å": ["hfac: O162–Hf25 2.02, O174–Hf160 2.17", "hfac: O176–Hf160 2.21, O188–Hf160 2.15", "hfac: O190–Hf160 2.13, O202–Hf160 2.15", "hfac: O204–Hf24 2.14, F208–Hf30 2.49, O216–Hf160 2.14"], "rise_from_its_starting_place_Å": 1.54, "bader_charges_e": {"Hf160": 2.86, "O162": -1.24, "O174": -1.24, "O176": -1.21, "O188": -1.22, "O190": -1.22, "O202": -1.21, "O204": -1.23, "O216": -1.23, "sum over the ligands": -2.73}, "gap_eV": {"r²SCAN+rVV10": 2.7, "HSE06-D3(BJ)": 3.52}, "band_edges_from_the_vacuum_eV": {"r²SCAN+rVV10": {"highest_filled": -7.33, "lowest_empty": -4.63}, "HSE06-D3(BJ)": {"highest_filled": -7.82, "lowest_empty": -4.3}}, "dipole_e_Å": 0.94, "positions_Å": "Hf24 3.00 2.70 18.03; Hf25 -0.37 0.44 17.85; Hf30 4.15 6.55 17.79; F143 3.15 0.91 19.08; Hf160 2.32 -0.07 20.83; F161 1.11 -0.39 19.05; O162 -1.28 1.03 19.55; C163 -1.72 1.72 20.51; C164 -3.24 1.64 20.72; F165 -3.77 0.79 19.85; F166 -3.81 2.84 20.58; F167 -3.52 1.21 21.96; C168 -1.00 2.52 21.37; C169 0.40 2.52 21.42; C170 1.08 3.46 22.44; F171 0.26 4.43 22.87; F172 1.46 2.73 23.50; F173 2.16 4.03 21.91; O174 1.17 1.76 20.78; H175 -1.54 3.16 22.05; O176 0.27 -0.52 21.50; C177 -0.16 -1.33 22.37; C178 -1.65 -1.70 22.27; F179 -2.17 -1.34 21.10; F180 -2.34 -1.07 23.25; F181 -1.82 -3.01 22.44; C182 0.56 -1.87 23.43; C183 1.86 -1.45 23.63; C184 2.63 -1.91 24.88; F185 2.81 -0.88 25.71; F186 3.83 -2.39 24.54; F187 1.97 -2.87 25.54; O188 2.53 -0.67 22.88; H189 0.09 -2.56 24.11; O190 2.09 -2.19 20.73; C191 2.82 -3.15 21.13; C192 2.10 -4.46 21.49; F193 0.83 -4.48 21.11; F194 2.12 -4.57 22.85; F195 2.73 -5.54 21.01; C196 4.18 -3.10 21.35; C197 4.86 -1.91 21.15; C198 6.36 -1.90 21.46; F199 6.51 -1.95 22.80; F200 7.00 -2.97 20.97; F201 6.95 -0.80 21.02; O202 4.34 -0.81 20.80; H203 4.71 -3.99 21.66; O204 4.27 3.04 19.72; C205 5.11 3.45 20.54; C206 5.89 4.73 20.16; F207 6.73 5.16 21.07; F208 4.92 5.73 20.01; F209 6.52 4.67 18.98; C210 5.34 2.93 21.81; C211 4.52 1.93 22.33; C212 4.81 1.45 23.77; F213 5.79 2.15 24.35; F214 5.17 0.16 23.75; F215 3.72 1.57 24.53; O216 3.55 1.41 21.76; H217 6.12 3.35 22.42"}, {"state": "Hhfac", "formula": "C₅H₂O₂F₆", "bonded_neighbours_Å": {"H1": "O14 1.01"}, "bader_charges_e": {"H1": 0.65, "O14": -1.16}}, {"state": "HF", "formula": "HF", "bonded_neighbours_Å": {"H1": "F2 0.92"}, "bader_charges_e": {"H1": 0.72, "F2": -0.72}}, {"state": "the surface without its Hf atom and 4 F", "formula": "Hf₃₂F₁₂₈", "other_starts_relaxed_by_dft_lie_higher_by_eV": [0.29], "bonded_neighbours_Å": {"F144": "Hf24 1.88", "F149": "Hf32 1.87", "F160": "Hf29 1.87", "Hf24": "F144 1.88, F145 1.91, F123 2.11, F118 2.12, F132 2.16, F117 2.19, F133 2.23", "Hf25": "F143 1.87, F133 2.01, F119 2.02, F110 2.02, F124 2.04, F116 2.11", "Hf32": "F149 1.87, F111 2.06, F138 2.06, F135 2.07, F115 2.09, F140 2.13, F137 2.18", "Hf27": "8 F at 2.06 to 2.13"}, "gap_eV": {"r²SCAN+rVV10": 6.04, "HSE06-D3(BJ)": 7.61}, "dipole_e_Å": 0.0, "positions_Å": "Hf24 2.93 2.69 17.87; Hf25 -0.49 0.46 17.83; Hf27 2.47 -0.37 15.09; Hf32 2.19 -4.04 16.97; F144 3.65 1.93 19.43; F149 2.15 -3.84 18.83; F160 5.85 -2.02 18.85"}, {"state": "Hf(hfac)₄", "formula": "HfC₂₀H₄O₈F₂₄", "bonded_neighbours_Å": {"Hf1": "8 O at 2.14 to 2.18"}, "bader_charges_e": {"Hf1": 2.82, "O2": -1.21, "O14": -1.21, "O16": -1.21, "O28": -1.21, "O30": -1.21, "O42": -1.21, "O44": -1.21, "O56": -1.21}, "homo_lumo_gap_eV": {"r²SCAN+rVV10": 3.03, "HSE06-D3(BJ)": 3.87}, "positions_Å": "Hf1 10.50 10.59 11.05; O2 10.98 11.25 9.06; C3 10.58 12.19 8.31; C4 11.46 12.40 7.08; F5 11.48 11.29 6.33; F6 12.71 12.67 7.45; F7 11.02 13.41 6.31; C8 9.46 12.98 8.52; C9 8.63 12.72 9.60; C10 7.36 13.55 9.81; F11 6.29 12.75 9.90; F12 7.15 14.42 8.83; F13 7.46 14.23 10.96; O14 8.81 11.84 10.49; H15 9.20 13.76 7.81; O16 12.65 10.56 11.10; C17 13.51 9.81 10.58; C18 14.95 10.22 10.93; F19 15.86 9.42 10.38; F20 15.12 10.20 12.26; F21 15.18 11.47 10.50; C22 13.30 8.70 9.77; C23 12.00 8.29 9.46; C24 11.79 7.05 8.59; F25 11.10 6.13 9.29; F26 12.94 6.49 8.19; F27 11.08 7.37 7.51; O28 10.93 8.83 9.84; H29 14.14 8.14 9.39; O30 8.74 9.37 11.09; C31 8.42 8.32 11.71; C32 7.01 7.81 11.37; F33 6.70 6.69 12.02; F34 6.93 7.57 10.05; F35 6.11 8.75 11.68; C36 9.19 7.62 12.63; C37 10.48 8.05 12.95; C38 11.32 7.25 13.96; F39 12.44 6.82 13.36; F40 10.67 6.18 14.44; F41 11.67 8.03 14.98; O42 11.08 9.05 12.49; H43 8.80 6.73 13.10; O44 11.18 12.63 11.40; C45 10.82 13.55 12.17; C46 11.42 14.92 11.81; F47 10.98 15.29 10.60; F48 11.08 15.87 12.69; F49 12.75 14.84 11.76; C50 9.95 13.44 13.25; C51 9.45 12.19 13.58; C52 8.55 12.02 14.82; F53 8.34 13.18 15.45; F54 9.13 11.18 15.68; F55 7.37 11.52 14.46; O56 9.66 11.11 12.97; H57 9.70 14.30 13.84"}, {"state": "HfF₄", "formula": "HfF₄", "bonded_neighbours_Å": {"Hf1": "F5 1.89, F2 1.89, F4 1.89, F3 1.89"}, "bader_charges_e": {"Hf1": 2.78, "F5": -0.69}}]}, "notes_on_the_results": {"doubts": ["In the surface with 3 hfac on its Hf atom and 3 F fewer the ligands come within 2.7 Å of their periodic images, so its energy is that of a crowded layer.", "In the surface with 4 hfac on its Hf atom and 4 F fewer the ligands come within 2.7 Å of their periodic images, so its energy is that of a crowded layer."]}, "run_times": ["r²SCAN+rVV10 relaxation in our DFT code, with the learned potential PET-MAD choosing the steps, 16 runs (160 to 217 atoms): 95 to 771 s each on 16 vCPUs (AMD EPYC, AMD EPYC 9755, Intel Xeon, Intel Xeon 6975P-C).", "r²SCAN+rVV10 single point in our DFT code, with a search for lower electronic states, 16 runs (160 to 217 atoms): 277 to 1,140 s each on 16 vCPUs (AMD EPYC, AMD EPYC 9755, Intel Xeon).", "search for low forms with the learned potential PET-MAD and D3(BJ), 11 runs (160 to 217 atoms): 2,213 to 8,905 s each on 16 vCPUs (AMD EPYC, Intel Xeon).", "search for low forms with the learned potential PET-MAD and D3(BJ) (165 atoms): 3,298 s on 32 vCPUs (AMD EPYC).", "rev-vdW-DF2 single point in our DFT code, with a search for lower electronic states, 5 runs (160 to 217 atoms): 113 to 202 s each on 16 vCPUs (AMD EPYC, AMD EPYC 9755, Intel Xeon).", "RPBE single point in our DFT code, with a search for lower electronic states, 5 runs (160 to 217 atoms): 76 to 244 s each on 16 vCPUs (AMD EPYC, AMD EPYC 9755).", "HSE06-D3(BJ) single point in our DFT code, with a search for lower electronic states, 3 runs (165 to 217 atoms): 26 to 49 s each on one H100.", "ωB97M-V single point in our DFT code, with a search for lower electronic states, 3 runs (165 to 217 atoms): 86 to 104 s each on one H100.", "search for a molecule's low forms with the learned potential OrbMol-v2, 4 runs (2 to 57 atoms): 16 to 1,198 s each on 8 vCPUs (AMD EPYC, Intel Xeon).", "r²SCAN+rVV10 relaxation of a molecule in our DFT code, with the learned potential OrbMol-v2 choosing the steps, 4 runs (2 to 57 atoms): 12 to 90 s each on 16 vCPUs (AMD EPYC).", "r²SCAN+rVV10 single point of a molecule in our DFT code, with a search for lower electronic states, 2 runs (15 to 57 atoms): 29 to 119 s each on 16 vCPUs (AMD EPYC).", "rev-vdW-DF2 single point of a molecule in our DFT code, with a search for lower electronic states, 2 runs (15 to 57 atoms): 20 to 66 s each on 16 vCPUs (AMD EPYC).", "RPBE single point of a molecule in our DFT code, with a search for lower electronic states, 2 runs (15 to 57 atoms): 13 to 42 s each on 16 vCPUs (AMD EPYC).", "HSE06-D3(BJ) single point of a molecule in our DFT code, with a search for lower electronic states, 3 runs (5 to 57 atoms): 11 to 21 s each on one H200.", "ωB97M-V single point of a molecule in our DFT code, with a search for lower electronic states (15 atoms): 22 s on one H200.", "r²SCAN+rVV10 single point of a molecule in our DFT code, with a search for lower electronic states, 2 runs (2 to 5 atoms): 32 to 57 s each on 8 vCPUs (AMD EPYC).", "rev-vdW-DF2 single point of a molecule in our DFT code, with a search for lower electronic states, 2 runs (2 to 5 atoms): 18 to 22 s each on 8 vCPUs (AMD EPYC).", "RPBE single point of a molecule in our DFT code, with a search for lower electronic states, 2 runs (2 to 5 atoms): 9 to 11 s each on 8 vCPUs (AMD EPYC).", "HSE06-D3(BJ) single point of a molecule in our DFT code, with a search for lower electronic states (2 atoms): 19 s on 8 vCPUs (AMD EPYC).", "ωB97M-V single point of a molecule in our DFT code, with a search for lower electronic states (2 atoms): 66 s on 8 vCPUs (AMD EPYC).", "HSE06-D3(BJ) single point in our DFT code, with a search for lower electronic states, 2 runs (160 atoms): 26 to 27 s each on one H200.", "ωB97M-V single point in our DFT code, with a search for lower electronic states, 2 runs (160 atoms): 71 to 72 s each on one H200.", "ωB97M-V single point of a molecule in our DFT code, with a search for lower electronic states, 2 runs (5 to 57 atoms): 17 to 55 s each on one H100.", "r²SCAN+rVV10 single point of the bulk crystal in our DFT code, with a search for lower electronic states (30 atoms): 32 s on 16 vCPUs (AMD EPYC).", "rev-vdW-DF2 single point of the bulk crystal in our DFT code, with a search for lower electronic states (30 atoms): 13 s on 16 vCPUs (AMD EPYC).", "RPBE single point of the bulk crystal in our DFT code, with a search for lower electronic states (30 atoms): 12 s on 16 vCPUs (AMD EPYC).", "HSE06-D3(BJ) single point of the bulk crystal in our DFT code, with a search for lower electronic states (30 atoms): 26 s on one H200.", "ωB97M-V single point of the bulk crystal in our DFT code, with a search for lower electronic states (30 atoms): 43 s on one H200."]}